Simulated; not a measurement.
{"formula": "C16H14CdN2O6", "space_group": "C2/c", "property": "orbital make-up of the electronic states", "method": {"name": "r²SCAN+rVV10, with Löwdin's projections of the states", "program": "our DFT code", "known_error": "In our tests on 61 crystals, our DFT code and VASP agreed within 0.05 eV on a centre and 1 point on a share nine times in ten, but another choice of orbitals often changes a share by 10 to 60% of itself, and typically moves a centre by 0.1 eV, or by 0.3 for an early metal's d and 0.7 for a metal's p."}, "notes": ["Our DFT code projects the states on free atoms' orbitals, made orthogonal by Löwdin's method, and our own script averages over energy, so counts and shares are approximate.", "A shell's centre is the mean energy of the middle 80% of its filled states, over all its element's atoms, and its marks are the means around their 10% and 90% points. Its count includes its share of the bonds, so a formally empty shell has one too.", "What a shell has below the lowest energy that is counted, as in the 2s bands of N, O and F, is left out, so its count can be short.", "In our tests against measurement (in arXiv:1505.05245 and arXiv:2007.11150), r²SCAN put the d states of Zn and Cd 1.6 to 3.2 eV too high.", "Energies are from the valence-band top, and states are counted down to −12 eV, or −17 for Cd 4d. A shell may have gaps between its marks, so its centre is a mean and needn't be a level. Weight in a distant band can pull a mark far out, and the centre too.", "The shares of the highest filled and the lowest empty state are means over any states that are degenerate with them. Those within 0.3 eV can differ, since a flatter band nearby can outweigh that state.", "The rest of the states lies in shells that aren't named, such as most elements' outer s, or in no orbital, as between the atoms. Most metals' empty p shells aren't projected on, so their neighbours' counts and shares take in part of that weight.", "The remaining notes are on the crystal's structure and ground state.", "The gap in r²SCAN+rVV10 is typically 20 to 30% too narrow, by our tests."], "structure": {"cell": {"a": 11.183, "b": 13.078, "c": 11.037, "beta": 114.1}, "sites": [["N", "8f", 0.0561, 0.2102, 0.3862], ["H", "8f", 0.0601, 0.4403, 0.8718], ["H", "8f", 0.1265, 0.1358, 0.5656], ["H", "8f", 0.1519, 0.4628, 0.5841], ["H", "8f", 0.1423, 0.0387, 0.085], ["H", "8f", 0.1614, 0.2096, 0.0643], ["H", "8f", 0.1919, 0.2942, 0.7007], ["H", "8f", 0.2002, 0.0246, 0.7231], ["Cd", "4e", 0, 0.0645, 0.25], ["C", "8f", 0.0327, 0.4884, 0.3171], ["C", "8f", 0.031, 0.3003, 0.3214], ["C", "8f", 0.064, 0.3948, 0.3896], ["C", "8f", 0.1105, 0.2099, 0.5178], ["C", "8f", 0.1243, 0.3919, 0.5288], ["C", "8f", 0.1462, 0.2993, 0.5936], ["C", "8f", 0.187, 0.1238, 0.9036], ["C", "8f", 0.2106, 0.2111, 0.9977], ["O", "8f", 0.1165, 0.0508, 0.9168], ["O", "8f", 0.1665, 0.0427, 0.1811], ["O", "8f", 0.2363, 0.1259, 0.8203]], "relaxed_in": "r²SCAN+rVV10", "starting_structure": "a measured one from the Crystallography Open Database"}, "values": {"filled_shells": {"N 2p": {"electrons_per_atom": 3.6, "centre_eV": -4.19, "lower_mark_eV": -9.6, "upper_mark_eV": -0.8}, "H 1s": {"electrons_per_atom": 0.6, "centre_eV": -5.99, "lower_mark_eV": -9.6, "upper_mark_eV": -3.1}, "Cd 4d": {"electrons_per_atom": 10.0, "centre_eV": -6.17, "lower_mark_eV": -7.0, "upper_mark_eV": -4.4}, "C 2p": {"electrons_per_atom": 2.7, "centre_eV": -4.93, "lower_mark_eV": -9.7, "upper_mark_eV": -1.1}, "O 2p": {"electrons_per_atom": 4.9, "centre_eV": -3.26, "lower_mark_eV": -7.5, "upper_mark_eV": -0.7}}, "shares_within_0.3_eV_of_the_valence_band_top_percent": {"C 2p": 84, "N 2p": 9, "O 2p": 6, "the rest": 1}, "shares_within_0.3_eV_of_the_conduction_band_bottom_percent": {"C 2p": 73, "N 2p": 14, "O 2p": 9, "the rest": 4}, "shares_of_the_highest_filled_state_percent": {"C 2p": 87, "N 2p": 10, "O 2p": 3, "the rest": 1}, "shares_of_the_lowest_empty_state_percent": {"C 2p": 69, "N 2p": 19, "O 2p": 7, "the rest": 4}}, "ground_state": {"method": "r²SCAN+rVV10", "program": "our DFT code", "energy_above_hull_meV_per_atom": 163, "magnetic_order": "none"}, "notes_on_the_results": {"notes": ["The remaining notes are on the crystal's structure and ground state.", "Its volume ends 6% smaller than in the measured structure from which it began. The calculation leaves out thermal and zero-point expansion."]}, "run_times": {"this_property": ["Our DFT code, r²SCAN+rVV10 single point with density of states (78 atoms, 3×3×3 k-mesh, 294-point k-mesh for the density of states): 3.0 min on 16 vCPUs (AMD EPYC)."]}}